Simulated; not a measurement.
{"formula": "RbNaLiP", "space_group": "R3m", "property": "band gap", "method": {"name": "HSE06, without phonons or spin–orbit coupling, but for the values that name the coupling", "program": "dft", "known_error": "In our tests on 27 semiconductors to which it gave under 1 eV, HSE06 missed the measured gap by 0.2 eV on average."}, "notes": ["Coordinates of k are in the reciprocal axes of the conventional cell."], "values": {"band_gap_eV": 0.64, "gap_type": "indirect", "valence_top_at": "zone-boundary point k = (0, 0, 1.5)", "conduction_bottom_at": "Γ", "least_direct_gap_eV": 0.68, "least_direct_gap_at": "Γ", "band_gap_with_spin_orbit_eV": 0.62}, "structure": {"cell": {"a": 4.614, "c": 18.267}, "sites": [["Rb", "3a", 0, 0, 0], ["Na", "3a", 0, 0, 0.1815], ["Li", "3a", 0, 0, 0.4629], ["P", "3a", 0, 0, 0.7972]], "relaxed_in": "r²SCAN+rVV10", "starting_structure": "a calculated one from the Alexandria database"}, "ground_state": {"method": "r²SCAN+rVV10", "program": "dft", "energy_above_hull_meV_per_atom": 58, "band_gap_eV": 0.33, "magnetic_order": "none"}, "notes_on_the_results": {"notes": ["The gap with spin–orbit coupling is HSE06's, less the 0.02 eV that the coupling takes from the gap in r²SCAN on this structure."]}, "run_times": {"this_property": ["HSE06 single point with band energies (4 atoms, 196 k-points, bands at 2 k-points): 16 s on 16 vCPUs (Intel Xeon).", "r²SCAN single point, 2 runs (4 atoms): 6 s (108 k-points) and 6 s (320 k-points) on 4 vCPUs (Intel Xeon).", "r²SCAN single point with band energies, 3 runs (4 atoms, 196 k-points): from 5 s (bands at 6 k-points) to 13 s (bands at 151 k-points) on 4 vCPUs (Intel Xeon), summing to 27 s.", "r²SCAN+SOC single point with band energies (4 atoms, 196 k-points, with a search for the band edges over many further k-points): 4 s on 16 vCPUs (AMD EPYC).", "Together these used 7.9 vCPU-minutes.", "Of these, the runs added for a study of the band edges with spin–orbit coupling (methods run: r²SCAN, r²SCAN+SOC) used 3.7 vCPU-minutes.", "A calculation may also rest on runs that weren't added for it."]}}